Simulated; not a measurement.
{"material": "amorphous SiO₂/largely crystalline HfO₂ with an oxide layer of 75% Sc and 25% Mo", "family": "dipole layers between amorphous silica and largely crystalline hafnia", "design": {"dopant": "Sc", "codopant": "Mo", "share": 25}, "added_cations_1e14_per_cm2": {"Mo": 1.81, "Sc": 5.44}, "method": "Learned potentials made this structure. NEP89 quenched the two films, and PET-MAD relaxed them, and then, with every mass set to 25 u, melted the middle of the stack at 5000 K, held it at 3200 K for 4.5 ps, cooled it to 1400 K in 9 ps and then to 100 K, and relaxed it. r²SCAN at 500 eV (PAW, Γ point, dipole correction) then relaxed it for up to 12 steps, towards 0.12 eV/Å. Atoms tagged 0 stayed where the potentials put them, and those tagged 2 moved as one body. The undoped stacks' and crystalline oxides' values were calculated beforehand in the DFT code, with the same PAW files. A threshold shift is the vacuum step of a blank, which is the same stack with a layer of HfO₂, less this stack's.", "check_against_measurements": "This method missed its check: for six elements, differences between mean shifts were 0.32 V off, where 0.25 was allowed and predicting no change gives 0.44. That supports a large change's direction, and not its size. The other quantities are unchecked. No measured shift was compared for Mo. Measured with Sc alone, in other stacks: −0.05 V for a whole film of its oxide, with fixed charge taken out (Adachi et al., ECS Transactions 11(4), 157, 2007).", "limits": "There is no silicon channel, gate metal or fixed charge, and the layer was put at the interface by hand. The potentials have no explicit long-range electrostatics. PET-MAD's energies favour large dipoles more than r²SCAN's do, so it probably exaggerates differences between layers. The slab's free faces can set its gap. The melt's height is fixed by an assumed volume for each oxide, which the added thickness mostly repeats.", "note": "This is one small glass. Its step scatters from glass to glass by 0.6 to 1.2 V, depending on the layer, so only the mean of many is a prediction. A state's shares are as the DFT code divides it among the atoms, and another division would give other shares.", "zero_of_the_shifts": "The blank only adds HfO₂ to HfO₂, which should shift nothing, yet its vacuum step lies 0.26 ± 0.05 V from that of the stack with no layer, for an unknown cause. So the zero of these shifts is unsure by about that much, and those from the blank were mostly more negative than the measured ones. This layer's mean shift is negative from the blank and positive from the stack with no layer, so the calculation doesn't show which way it moves a threshold.", "threshold_shift_of_all_cells_V": {"mean": -0.052, "standard_error": 0.078, "cells": 125, "mean_from_the_stack_with_no_layer": 0.204}, "r2SCAN": {"vacuum_step_hafnia_less_silica_eV": -2.574, "slab_gap_eV": 2.645, "highest_filled_state_shares": {"Si": 0.01, "O": 0.93, "Hf": 0.02, "Sc": 0.05, "Mo": 0.0}, "lowest_empty_state_shares": {"Si": 0.0, "O": 0.38, "Hf": 0.05, "Sc": 0.05, "Mo": 0.52}, "threshold_shift_V": 0.657, "largest_force_left_eV_per_angstrom": 0.34, "dopants": {"Mo": {"effective_coordination_number": 4.08, "oxygen_bond_angstrom": 1.791, "share_of_its_oxygens_on_Si": 0.0, "share_of_its_oxygens_on_Hf": 0.44}, "Sc": {"effective_coordination_number": 4.82, "oxygen_bond_angstrom": 2.086, "share_of_its_oxygens_on_Si": 0.38, "share_of_its_oxygens_on_Hf": 0.46}}, "Si_O_Si_bridges": 44, "oxygens_on_one_Si": 9, "O_O_bonds": 0}, "structure_from_the_learned_potentials": {"cell_angstrom": [10.5, 10.5, 29.0], "elements": "Si Si O O Si O Si O O O O O Si O O O Si O O O O Si O O Si O O O O O Si O O O O O O Si O O Si O O O Si O O O O O O Si O Si O O O Si O Si Si O Si Si Si Si Si O Si O Si O O O O Hf O Hf O O Hf O O Hf Hf Hf O Hf Hf O Hf O O O O O O O O Hf Hf O O O Hf Hf O Hf O O O O O Hf O O Hf Hf O O O Hf O O O O O Hf O O O Hf Hf O O O O Hf Hf Hf O O O O O O O O O O O O O Sc O Sc Sc Sc Sc Mo O O Sc O Mo O O", "tags": "11101100101010010100111100111001100011101110011100100000011110100000011022212222111112112111122221212221221222112112221111211121112221221121212111111111111111111111111", "positions_angstrom": [[9.371, 8.492, 11.332], [1.698, 5.363, 13.491], [8.996, 9.87, 10.587], [8.092, 8.083, 7.756], [0.25, 2.958, 9.035], [8.279, 8.157, 12.509], [3.524, 4.917, 7.782], [3.116, 3.634, 6.837], [2.041, 9.607, 10.544], [4.098, 6.416, 5.29], [7.151, 7.008, 15.576], [0.769, 2.7, 5.861], [1.438, 9.735, 12.063], [2.774, 8.664, 6.26], [2.64, 6.227, 7.423], [7.64, 1.373, 9.679], [5.498, 5.743, 5.922], [0.422, 4.401, 9.681], [1.29, 6.825, 5.334], [4.812, 10.078, 5.854], [4.371, 8.448, 10.196], [3.381, 4.682, 10.939], [10.284, 3.246, 12.446], [4.043, 0.531, 10.85], [6.309, 0.128, 6.048], [5.06, 5.32, 7.428], [5.562, 7.9, 12.543], [4.211, 6.007, 11.315], [3.236, 4.675, 9.338], [6.863, 2.955, 7.491], [2.055, 2.389, 6.817], [5.168, 2.055, 9.219], [2.382, 9.483, 13.328], [10.346, 6.828, 7.675], [1.585, 2.335, 8.375], [8.13, 5.674, 8.769], [0.69, 0.674, 12.309], [7.837, 0.46, 10.985], [6.028, 1.95, 11.82], [6.619, 6.899, 5.866], [10.197, 1.793, 11.759], [10.32, 1.892, 10.166], [6.47, 6.854, 10.323], [3.594, 10.123, 8.289], [2.75, 7.057, 6.029], [9.518, 7.369, 10.139], [6.414, 4.129, 10.3], [6.698, 10.019, 11.636], [6.418, 1.572, 5.289], [9.166, 7.465, 5.434], [8.594, 1.452, 12.072], [3.431, 10.082, 6.683], [10.021, 4.987, 5.924], [7.791, 7.989, 6.149], [2.642, 0.963, 6.319], [6.151, 4.342, 5.315], [6.517, 0.387, 7.633], [5.112, 7.313, 11.082], [0.297, 8.553, 12.053], [3.529, 9.816, 9.909], [4.785, 1.974, 10.802], [9.66, 3.036, 7.844], [7.272, 5.446, 10.132], [9.029, 7.041, 8.595], [10.364, 6.546, 6.064], [6.956, 3.012, 5.858], [6.589, 1.735, 8.518], [8.534, 3.008, 5.462], [9.867, 3.431, 6.269], [2.04, 4.909, 11.908], [6.823, 8.879, 12.798], [7.341, 9.453, 5.596], [6.074, 7.493, 23.705], [8.467, 9.242, 21.698], [3.267, 0.492, 23.652], [5.454, 4.297, 18.201], [5.745, 2.243, 21.894], [9.884, 0.489, 22.183], [6.074, 0.493, 23.705], [3.217, 9.244, 21.696], [0.413, 6.841, 18.19], [5.164, 2.426, 14.65], [10.123, 0.066, 20.081], [6.938, 1.946, 19.88], [3.882, 1.497, 18.182], [7.218, 9.242, 23.282], [1.854, 7.528, 19.664], [8.198, 5.671, 16.72], [4.632, 7.493, 22.178], [7.019, 4.049, 19.784], [1.43, 9.549, 19.841], [8.896, 10.211, 17.056], [5.794, 4.588, 13.078], [5.745, 5.742, 21.893], [3.216, 2.244, 21.696], [0.825, 0.49, 23.709], [3.216, 5.746, 21.696], [0.405, 8.952, 18.268], [8.515, 3.994, 23.657], [7.863, 6.001, 19.735], [1.97, 5.74, 23.283], [6.074, 3.994, 23.707], [0.495, 9.241, 21.895], [2.522, 6.677, 13.821], [7.219, 5.742, 23.284], [1.97, 2.24, 23.283], [3.612, 3.368, 17.476], [7.219, 2.242, 23.284], [0.824, 3.991, 23.711], [3.265, 3.993, 23.651], [4.998, 0.568, 20.019], [0.033, 8.647, 15.025], [8.466, 2.244, 21.699], [2.028, 8.213, 14.906], [4.563, 7.554, 20.091], [3.266, 7.493, 23.654], [9.882, 7.49, 22.184], [4.633, 3.994, 22.179], [5.784, 2.275, 18.328], [9.707, 7.438, 20.062], [9.27, 5.375, 18.538], [3.181, 6.004, 19.593], [0.494, 5.741, 21.896], [6.987, 1.229, 15.971], [4.097, 6.029, 17.743], [7.309, 7.958, 19.736], [0.494, 2.241, 21.898], [5.278, 7.267, 16.447], [3.997, 8.392, 15.503], [6.586, 6.039, 18.111], [0.826, 7.49, 23.708], [1.971, 9.239, 23.282], [9.882, 3.99, 22.184], [5.698, 8.835, 17.59], [8.515, 7.493, 23.658], [8.516, 0.491, 23.656], [7.407, 0.017, 19.429], [5.732, 9.142, 19.501], [4.634, 0.494, 22.18], [8.945, 9.17, 19.097], [5.745, 9.244, 21.893], [8.493, 2.204, 18.406], [8.466, 5.745, 21.698], [4.83, 5.204, 15.514], [2.446, 0.449, 19.023], [1.666, 5.185, 18.502], [8.353, 5.17, 11.368], [1.643, 6.888, 16.543], [7.84, 3.745, 14.14], [6.826, 9.511, 14.297], [9.0, 7.603, 17.358], [6.917, 4.043, 16.509], [0.095, 5.635, 13.314], [9.966, 3.923, 14.469], [4.403, 4.341, 19.971], [10.33, 5.108, 11.364], [7.274, 3.451, 12.051], [8.739, 8.612, 15.575], [5.34, 0.339, 15.117], [8.51, 1.456, 16.8], [9.867, 5.136, 15.946], [4.131, 0.555, 16.545], [2.552, 4.983, 16.598], [9.702, 2.187, 15.745], [5.964, 3.987, 14.715], [3.804, 3.171, 11.306], [1.781, 4.282, 14.71]]}, "structure_after_r2SCAN": {"cell_angstrom": [10.5, 10.5, 29.0], "elements": "Si Si O O Si O Si O O O O O Si O O O Si O O O O Si O O Si O O O O O Si O O O O O O Si O O Si O O O Si O O O O O O Si O Si O O O Si O Si Si O Si Si Si Si Si O Si O Si O O O O Hf O Hf O O Hf O O Hf Hf Hf O Hf Hf O Hf O O O O O O O O Hf Hf O O O Hf Hf O Hf O O O O O Hf O O Hf Hf O O O Hf O O O O O Hf O O O Hf Hf O O O O Hf Hf Hf O O O O O O O O O O O O O Sc O Sc Sc Sc Sc Mo O O Sc O Mo O O", "tags": "11101100101010010100111100111001100011101110011100100000011110100000011022212222111112112111122221212221221222112112221111211121112221221121212111111111111111111111111", "positions_angstrom": [[9.286, 8.587, 11.329], [1.842, 5.338, 13.476], [8.806, 9.997, 10.763], [8.092, 8.083, 7.756], [0.248, 2.956, 9.029], [8.296, 8.131, 12.569], [3.524, 4.917, 7.782], [3.116, 3.634, 6.837], [2.038, 9.644, 10.491], [4.098, 6.416, 5.29], [7.406, 6.838, 15.418], [0.769, 2.7, 5.861], [1.412, 9.748, 11.997], [2.774, 8.664, 6.26], [2.64, 6.227, 7.423], [7.626, 1.359, 9.674], [5.498, 5.743, 5.922], [0.428, 4.399, 9.688], [1.29, 6.825, 5.334], [4.812, 10.078, 5.854], [4.402, 8.472, 10.256], [3.494, 4.67, 10.933], [10.401, 3.265, 12.397], [4.077, 0.539, 10.827], [6.309, 0.128, 6.048], [5.06, 5.32, 7.428], [5.595, 7.834, 12.63], [4.292, 6.009, 11.313], [3.274, 4.646, 9.347], [6.863, 2.955, 7.491], [2.055, 2.389, 6.817], [5.149, 2.094, 9.168], [2.412, 9.444, 13.212], [10.346, 6.828, 7.675], [1.585, 2.335, 8.375], [8.13, 5.674, 8.769], [0.677, 0.682, 12.302], [7.594, 0.642, 11.151], [6.222, 1.854, 11.611], [6.619, 6.899, 5.866], [10.185, 1.804, 11.732], [10.304, 1.886, 10.146], [6.539, 6.918, 10.37], [3.594, 10.123, 8.289], [2.75, 7.057, 6.029], [9.44, 7.474, 10.12], [6.413, 4.204, 10.349], [6.632, 10.042, 11.895], [6.418, 1.572, 5.289], [9.166, 7.465, 5.434], [8.58, 1.6, 12.118], [3.431, 10.082, 6.683], [10.021, 4.987, 5.924], [7.791, 7.989, 6.149], [2.642, 0.963, 6.319], [6.151, 4.342, 5.315], [6.517, 0.387, 7.633], [5.165, 7.339, 11.125], [0.259, 8.594, 11.971], [3.544, 9.818, 9.9], [4.833, 1.96, 10.745], [9.66, 3.036, 7.844], [7.308, 5.494, 10.151], [9.029, 7.041, 8.595], [10.364, 6.546, 6.064], [6.956, 3.012, 5.858], [6.589, 1.735, 8.518], [8.534, 3.008, 5.462], [9.867, 3.431, 6.269], [2.15, 4.908, 11.896], [6.844, 8.825, 12.922], [7.341, 9.453, 5.596], [6.178, 7.768, 23.565], [8.57, 9.517, 21.558], [3.37, 0.767, 23.512], [5.509, 4.467, 17.994], [5.849, 2.518, 21.754], [9.987, 0.764, 22.043], [6.177, 0.768, 23.565], [3.321, 9.519, 21.555], [0.527, 7.064, 18.162], [5.316, 2.407, 14.832], [10.139, 0.341, 19.98], [7.386, 2.37, 19.692], [3.848, 1.771, 18.432], [7.322, 9.517, 23.142], [1.969, 7.793, 19.574], [8.457, 5.612, 16.676], [4.736, 7.768, 22.038], [7.237, 4.363, 19.69], [1.481, 9.827, 19.746], [9.004, 10.247, 16.971], [5.788, 4.451, 13.119], [5.849, 6.017, 21.753], [3.32, 2.519, 21.556], [0.928, 0.764, 23.568], [3.32, 6.021, 21.556], [0.458, 9.192, 18.203], [8.618, 4.268, 23.517], [7.957, 6.315, 19.592], [2.074, 6.015, 23.143], [6.177, 4.269, 23.567], [0.598, 9.516, 21.755], [2.679, 6.622, 13.918], [7.323, 6.017, 23.143], [2.073, 2.515, 23.143], [3.684, 3.561, 17.43], [7.322, 2.516, 23.143], [0.928, 4.266, 23.571], [3.369, 4.267, 23.511], [4.785, 0.582, 19.929], [0.186, 8.704, 14.926], [8.57, 2.519, 21.559], [2.151, 8.268, 14.835], [4.689, 7.857, 19.911], [3.37, 7.768, 23.514], [9.986, 7.765, 22.043], [4.737, 4.268, 22.039], [5.815, 2.512, 18.535], [9.757, 7.705, 19.95], [9.428, 5.552, 18.551], [3.333, 6.29, 19.454], [0.598, 6.015, 21.756], [7.014, 1.187, 16.093], [4.173, 6.273, 17.597], [7.343, 8.253, 19.551], [0.597, 2.516, 21.758], [5.564, 7.208, 16.273], [4.207, 8.525, 15.442], [6.7, 6.222, 17.909], [0.93, 7.765, 23.568], [2.074, 9.514, 23.142], [9.986, 4.265, 22.044], [6.057, 8.989, 17.228], [8.619, 7.768, 23.518], [8.619, 0.766, 23.516], [7.398, 0.308, 19.272], [5.769, 9.448, 19.191], [4.737, 0.769, 22.04], [8.992, 9.449, 19.03], [5.848, 9.518, 21.752], [8.79, 2.395, 18.223], [8.57, 6.02, 21.558], [5.106, 5.178, 15.681], [2.193, 0.973, 19.094], [1.782, 5.403, 18.473], [8.415, 5.179, 11.367], [1.722, 7.042, 16.502], [7.964, 3.714, 14.126], [6.926, 9.335, 14.468], [9.171, 7.616, 17.203], [7.161, 3.99, 16.579], [0.242, 5.634, 13.334], [10.181, 3.843, 14.413], [4.554, 4.642, 19.835], [10.412, 5.145, 11.367], [7.313, 3.529, 12.05], [8.87, 8.579, 15.442], [5.374, -0.225, 15.714], [8.61, 1.474, 16.673], [10.119, 4.948, 15.994], [4.216, 0.488, 17.085], [2.557, 5.109, 16.566], [9.739, 2.02, 15.456], [6.157, 3.898, 14.749], [3.952, 3.175, 11.353], [1.912, 4.229, 14.665]]}, "run_times": ["melt and quench of 2 cells with the learned potential PET-MAD, 64 runs (167 atoms): 2,486 to 5,265 s each on 4 vCPUs (AMD EPYC, Intel Xeon).", "r²SCAN relaxation, 127 runs (167 atoms): 100 to 968 s each on 16 vCPUs (AMD EPYC, Intel Xeon).", "HSE06 single point, 4 runs (167 atoms): 435 to 449 s each on 16 vCPUs (AMD EPYC)."]}